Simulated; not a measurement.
{"formula": "Ca2InSbO6", "space_group": "P2_1/c", "property": "spin–orbit splittings at the band edges", "method": {"name": "r²SCAN with spin–orbit coupling", "program": "dft", "known_error": "In our tests on 11 semiconductors with no atom heavier than tellurium, r²SCAN's split-off energies were typically 5% under the measured ones (in Carrier and Wei, arXiv:cond-mat/0403409), while its gaps are usually too narrow, and its spin splittings have had only one test against measurement (Sakano et al., arXiv:1205.3005)."}, "notes": ["The bands, and so the gap, were made self-consistent with spin–orbit coupling, with no atom moved.", "The crystal has an inversion, which with time reversal keeps every level twofold, so no band's spins are split.", "Coordinates of k are in the reciprocal axes of the conventional cell.", "The remaining notes are on the crystal's structure and ground state.", "The gap in r²SCAN is typically 20 to 30% too narrow, by our tests."], "values": {"r²SCAN_gap_without_the_coupling_eV": 3.16, "r²SCAN_gap_with_the_coupling_eV": 3.16, "valence_top_at": "zone-boundary point k = (0.5, 0.5, −0.5)", "conduction_bottom_at": "Γ", "valence_spin_splitting_meV": 0, "valence_spin_splitting_coefficient_α_eV_Å": 0, "conduction_spin_splitting_meV": 0, "conduction_spin_splitting_coefficient_α_eV_Å": 0}, "measured": ["Measured: band gap 4.5 eV (powder, diffuse reflectance)."], "structure": {"cell": {"a": 5.521, "b": 5.712, "c": 9.638, "beta": 124.82}, "sites": [["Ca", "4e", 0.2336, 0.0548, 0.7485], ["In", "2a", 0, 0, 0], ["Sb", "2d", 0.5, 0, 0.5], ["O", "4e", 0.1559, 0.1899, 0.4479], ["O", "4e", 0.2557, 0.7121, 0.4407], ["O", "4e", 0.3677, 0.0422, 0.2613]], "relaxed_in": "r²SCAN", "starting_structure": "a calculated one from the Open Quantum Materials Database"}, "ground_state": {"method": "r²SCAN", "program": "dft", "energy_above_hull_meV_per_atom": 0, "magnetic_order": "none"}, "notes_on_the_results": {"notes": ["Without the coupling, neither edge is a threefold level that lies clear of the other bands, so no split-off energy is given."]}, "run_times": {"this_property": ["r²SCAN+SOC single point with band energies (20 atoms, 36 k-points, with a search for the band edges over many further k-points): 25 s on 16 vCPUs (AMD EPYC)."]}}